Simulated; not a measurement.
{"formula": "HfZrO4", "space_group": "P4/nbm", "property": "surface energy and band edges", "of": {"face": "(2 1 1)", "termination": "O (out of HfZrO2), with half a plane of O at 0.16 Å, half a plane of O at 0.82 Å, HfZrO (out of HfZrO2) at 0.97 Å and HfZrO2 at 2.07 Å beneath it as cut"}, "method": {"name": "r²SCAN on a slab, with HSE06 for the band edges that are marked so", "program": "dft", "known_error": "In our tests on ten faces, ionisation energies were on average 0.4 eV off in HSE06 and 0.8 in r²SCAN, and up to 1.1 and 1.7 too low (MgO), and seven faces' affinities 0.3 and 0.4 eV off on average, and up to 0.9 and 1.2; the surface energy is untested."}, "notes": ["The band edges are the crystal's own, and leave out the face's states in the gap.", "The cut isn't flat, but goes round some atoms.", "The slab is bare and stoichiometric. A learned potential (PET-OMat) chose its cut and starting positions, from which r²SCAN relaxed it, with its middle held. A reconstruction may have been missed.", "The values leave out spin–orbit coupling.", "The remaining notes are on the crystal's structure and ground state.", "The gap in r²SCAN is typically 20 to 30% too narrow, by our tests."], "caution": "Some of these results are doubtful; see the notes after them.", "values": {"surface_energy_J_per_m2": 1.27, "ionisation_energy_eV": 8.33, "electron_affinity_eV": 3.93, "ionisation_energy_hse06_eV": 9.08, "electron_affinity_hse06_eV": 3.58, "gap_at_face_eV": 3.23, "filled_surface_states_above_valence_top_eV": 1.18, "tensile_surface_stress_averaged_over_directions_N_per_m": 4.7, "outer_atoms_move_out_from_slab_middle_A": {"O": 0.01}}, "structure": {"origin_choice": 2, "cell": {"a": 5.111, "c": 5.081}, "sites": [["Hf", "2a", 0.25, 0.25, 0], ["Zr", "2d", 0.75, 0.25, 0.5], ["O", "8m", 0.0308, 0.9692, 0.243]], "relaxed_in": "r²SCAN", "starting_structure": "a calculated one from the Alexandria database", "slab": {"atoms": 96, "thickness_A": 16.7, "surface_cell": {"a": 7.21, "b": 8.84, "gamma": 89.7}}}, "ground_state": {"method": "r²SCAN", "program": "dft", "energy_above_hull_meV_per_atom": 49, "magnetic_order": "none"}, "notes_on_the_results": {"notes": ["Relaxed in a learned potential, the crystal itself gains a little by distorting, which may have lowered this surface energy by up to 0.07 J/m².", "The cut breaks 12.6 Hf–O (2.20 Å) and 12.6 Zr–O (2.05 to 2.41 Å) bonds per nm², for the two new faces together.", "The remaining notes are on the crystal's structure and ground state.", "Another structure of this formula, one from the Materials Project in space group I4_1md, lies 11 meV per atom below the crystal."]}, "run_times": {"this_property": ["The learned potential PET-OMat, first guess at the structure, which DFT may not use (12 atoms): 7 s on 4 vCPUs (Intel Xeon).", "The learned potential PET-OMat, screening and relaxations of candidate slabs, 3 runs (at most 128 atoms): from 48 s (1 face) to 5.5 min (12 faces) on 16 vCPUs, summing to 7.5 min.", "r²SCAN relaxation in a fixed cell, 6 runs (cell with vacuum): from 19 s (24 atoms, 16 k-points, 5 steps) to 93 s (96 atoms, 6 k-points, 9 steps) on 16 vCPUs (Intel Xeon), summing to 4.4 min.", "r²SCAN single point, 5 runs (cell with vacuum): from 11 s (48 atoms, 9 k-points) to 77 s (96 atoms, 9 k-points) on 16 vCPUs (Intel Xeon), summing to 2.6 min.", "r²SCAN single point, 7 runs: from 9 s (12 atoms, 81 k-points) to 76 s (36 atoms, 16 k-points, cell with vacuum) on 4 vCPUs (Intel Xeon), summing to 3.0 min.", "r²SCAN single point with band energies, 3 runs (cell with vacuum): from 40 s (36 atoms, 16 k-points, bands at 38 k-points) to 2.1 min (96 atoms, 9 k-points, bands at 20 k-points) on 16 vCPUs (Intel Xeon), summing to 3.7 min.", "r²SCAN single point with band energies, 2 runs (12 atoms, bands at 1 k-point): 5 s (36 k-points) and 6 s (54 k-points) on 4 vCPUs (Intel Xeon).", "HSE06 single point with band energies (12 atoms, 36 k-points, bands at 4 k-points): 17 s on 16 vCPUs (Intel Xeon).", "HSE06 single point, 3 runs (cell with vacuum): from 39 s (24 atoms, 9 k-points) to 1.9 min (60 atoms, 4 k-points) on 16 vCPUs (Intel Xeon), summing to 3.7 min.", "Together these used 6.1 vCPU-hours.", "These runs were for 3 cuts of its faces together."]}}